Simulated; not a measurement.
{"formula": "SrAg2RuF8", "space_group": "P2/m", "property": "altermagnetism and spin splitting", "method": {"name": "r²SCAN", "program": "dft", "known_error": "Its classing of a given order agreed with a second analysis for all 137 antiferromagnets in our tests, so it is as sure as the calculated order and structure."}, "notes": ["In the calculated order, spins are opposed in all of the Ru–Ru pairs at 4.29 Å and in none at 5.59 Å. The real crystal's pattern can be another.", "The remaining notes are on the crystal's structure and ground state.", "r²SCAN can choose the wrong magnetic order, or give one to a crystal that really has none."], "caution": "The crystal's structure or ground state is in some doubt; see the notes after the results.", "structure": {"cell": {"a": 4.287, "b": 7.45, "c": 5.586, "beta": 95.43}, "sites": [["Ag", "2i", 0, 0.2512, 0], ["Sr", "1g", 0.5, 0, 0.5], ["Ru", "1h", 0.5, 0.5, 0.5], ["F", "2m", -0.003, 0, 0.2575], ["F", "2n", 0.1254, 0.5, 0.2922], ["F", "4o", 0.3946, 0.2997, 0.7064]], "relaxed_in": "r²SCAN", "starting_structure": "a calculated one from the Alexandria database"}, "values": {"is_altermagnet": false, "largest_spin_moment_within_a_sphere_μB": 1.12}, "ground_state": {"method": "r²SCAN", "program": "dft", "energy_above_hull_meV_per_atom": 45, "magnetic_order": "antiferromagnetic"}, "notes_on_the_results": {"notes": ["It isn't an altermagnet, since a translation takes one spin's atoms to the other's, which makes the two spins' bands the same at every k-point. None of the orders that were searched is one.", "The remaining notes are on the crystal's structure and ground state.", "Without a U, the gap in r²SCAN of a compound with moments on an open d shell can be several times too narrow.", "The ground state leaves out spin–orbit coupling, which is strong on Ru, and can change or remove the moments, and with them the order and any gap."]}}